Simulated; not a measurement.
{"formula": "Cs2RuCl4F2", "space_group": "I4/mmm", "property": "electric field gradients and quadrupole couplings", "method": {"name": "r²SCAN+rVV10", "program": "dft", "known_error": "In our tests on 74 crystals, none a known magnet or with a U, 83 quadrupole couplings lay typically 10% from the measured ones, but small ones can be far off, and in four salts with nearly degenerate d orbitals Fe's Mössbauer splittings were mostly 1.6 to 3 times too large."}, "notes": ["The gradients are for atoms at rest. Vzz is the tensor's principal value of largest size. A coupling is the size of eQVzz/h, for the isotope's tabulated quadrupole moment Q (Stone, IAEA, INDC(NDS)-0833, 2021).", "The gradients are those of the magnetic state, whose order, uneven filling of the orbitals or slight distortion can give a site a gradient or an asymmetry that the structure's symmetry forbids. Where it makes a site's atoms differ, the largest is given. An NQR line leaves out the hyperfine field of that order, which would split it.", "The remaining notes are on the crystal's structure and ground state.", "Without a U, the gap in r²SCAN+rVV10 of a compound with moments on an open d shell can be several times too narrow.", "r²SCAN+rVV10 can choose the wrong magnetic order, or give one to a crystal that really has none."], "caution": "The crystal's structure or ground state is in some doubt; see the notes after the results.", "values": {"sites": {"Cs": {"Vzz_1e21_V_per_m2": -5.71, "asymmetry": 0.0, "isotope": "133Cs", "quadrupole_coupling_size_MHz": 0.473, "highest_NQR_line_MHz": 0.101}, "Ru": {"Vzz_1e21_V_per_m2": 16.4, "asymmetry": 0.0, "isotope": "101Ru", "quadrupole_coupling_size_MHz": 183, "highest_NQR_line_MHz": 54.8}, "Cl": {"Vzz_1e21_V_per_m2": 17.6, "asymmetry": 0.36, "Vzz_axis": "at right angles to c (towards a neighbouring Ru)", "isotope": "35Cl", "quadrupole_coupling_size_MHz": 34.8, "highest_NQR_line_MHz": 17.8}, "F": {"Vzz_1e21_V_per_m2": 11.9, "asymmetry": 0.0}}}, "structure": {"cell": {"a": 6.977, "c": 10.029}, "sites": [["Cs", "4d", 0, 0.5, 0.25], ["Ru", "2a", 0, 0, 0], ["Cl", "8h", 0.2383, 0.2383, 0], ["F", "4e", 0, 0, 0.1889]], "relaxed_in": "r²SCAN+rVV10", "starting_structure": "a calculated one, made by putting other elements into a structure from the Materials Project or the Crystallography Open Database and relaxing it with the learned potential PET-OMat"}, "ground_state": {"method": "r²SCAN+rVV10", "program": "dft", "energy_above_hull_meV_per_atom": 14, "magnetic_order": "antiferromagnetic", "kind_of_order_is_decided_in_this_method": false}, "notes_on_the_results": {"notes": ["By Löwdin's projections, Cl's p orbital along the axis of Vzz holds 1.61 electrons, and the two across it 1.87 each on average. These counts move charge from anions to cations, so they compare only between sites with like neighbours, and to about 0.03 electron. In our tests such counts followed large changes of a gradient, but not always those of about 10%.", "The remaining notes are on the crystal's structure and ground state.", "The magnetic order is undecided, since the lowest states are too close to rank with confidence.", "The gap depends on the order: in r²SCAN+rVV10 and on the same k-points, another state, with a net moment of 2.0 μB per formula unit, has a gap that is 0.16 eV narrower.", "The ground state leaves out spin–orbit coupling, which is strong on Ru, and can change or remove the moments, and with them the order and any gap."]}, "run_times": {"this_property": ["r²SCAN+rVV10 single point with electric field gradients (18 atoms, 108 k-points, spin-polarised): 15 s on 16 vCPUs (AMD EPYC).", "r²SCAN+rVV10 single point (18 atoms, 108 k-points, spin-polarised): 42 s on 16 vCPUs (Intel Xeon).", "Together these used 15 vCPU-minutes."]}}